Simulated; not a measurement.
{"formula": "Ce2Ni12As7", "space_group": "P-6", "property": "Bader charges", "method": {"name": "r²SCAN, with Bader's analysis of the density", "program": "our DFT code", "known_error": "In our tests on over 100 crystals, our DFT code's and VASP's mean charges of an element differed by 0.01 e in the median, and by about 0.3 e at most, in perchlorates, where our DFT code's match a calculation with all the electrons."}, "notes": ["Sites are numbered by element in the order of the structure's list, and are given only where an element's atoms differ by 0.05 e or more.", "A Bader charge is not an oxidation state: in a salt it's usually smaller, and in an alloy it also counts how the atoms share the space.", "Our own script averages the atoms' charges, and gives any maximum of the density on a bond between two like atoms of a non-metal or metalloid to those atoms.", "The remaining notes are on the crystal's structure and ground state.", "r²SCAN leaves the 4f electron of trivalent Ce at the Fermi level, which can make an insulator a metal. A partly filled 4f shell has several states in r²SCAN, and a calculation can end in one that is up to 0.1 eV per atom above the lowest.", "r²SCAN can give a metal moments that are too large, or that the real one lacks, and can choose the wrong order."], "caution": "Some of these results are doubtful; see the notes after them.", "values": {"mean_charges_e": null}, "structure": {"cell": {"a": 9.322, "c": 3.88}, "sites": [["Ce", "1a", 0, 0, 0], ["Ce", "1d", "1/3", "2/3", 0.5], ["Ni", "3j", 0.1024, 0.391, 0], ["Ni", "3j", 0.3889, 0.2031, 0], ["Ni", "3k", 0.0412, 0.7577, 0.5], ["Ni", "3k", 0.558, 0.128, 0.5], ["As", "1e", "2/3", "1/3", 0], ["As", "3j", 0.0672, 0.6244, 0], ["As", "3k", 0.2673, 0.0347, 0.5]], "relaxed_in": "r²SCAN", "starting_structure": "a calculated one from the Materials Project"}, "ground_state": {"method": "r²SCAN", "program": "our DFT code", "energy_above_hull_meV_per_atom": 10, "magnetic_order": "ferromagnetic", "kind_of_order_is_decided_in_this_method": false}, "notes_on_the_results": {"notes": ["A run for this analysis departs from the ground state's: a moment differs by 1.83 μB. So one of the two isn't converged, or they are in different states. For that reason its figures, which follow, don't count as the crystal's values.", "Bader charges, in e, as each element's mean: Ce +1.50, Ni +0.04 and As −0.50.", "Where an element's atoms differ, their charges by site are: Ni1 −0.05, Ni2 +0.03, Ni3 −0.04, Ni4 +0.24, As1 −0.27, As2 −0.53 and As3 −0.55.", "The atoms' regions have mean volumes, in Å³, of: Ce 18.7, Ni 11.6 and As 16.4.", "The remaining notes are on the crystal's structure and ground state.", "The magnetic order is undecided, since an order that lay near or below parallel spins in rougher runs has no final run on this structure.", "Relaxing the crystal in its magnetic order failed or led to another order, so its structure is not its own minimum.", "The magnetic order is in doubt, since the runs that ranked the orders may have filled the orbitals differently.", "A distortion to a lower symmetry shifts atoms by up to 0.02 Å, which is averaged out in the structure that is given."]}, "run_times": {"this_property": ["Our DFT code, r²SCAN single point with Bader charges, with its SCF unconverged (42 atoms, 195 k-points, spin-polarised): 91 min on 16 vCPUs (AMD EPYC).", "Our DFT code, r²SCAN single point with Bader charges, out of memory (42 atoms, 195 k-points, spin-polarised): 2 s on 32 vCPUs (AMD EPYC).", "Our DFT code, r²SCAN single point with Bader charges (42 atoms, 195 k-points, spin-polarised): 1.9 h on 16 vCPUs (AMD EPYC).", "Together these used 55 vCPU-hours."]}}